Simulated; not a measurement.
{"subject": "A step of wet etching: the Si–Si bond of Si(SiH₃)(OH)₂–SiH₃, attacked in water by HF₂⁻, with no further water molecules", "context": "The cluster is a free molecule that stands for one site of silicon, with no lattice to hold it. The etchant is met in buffered and dilute HF. Clusters and etchants are crossed systematically, so this needn't be a workable etch, and one step's rate isn't a film's etch rate.", "cluster_smiles": "O[Si:1](O)([SiH3])[SiH3:2]", "etchant_smiles": "[F-:3].F", "numbered_atoms": "1 is the centre, 2 leaves it, and 3 or an atom like it attacks. Protons on N, O, S and halogens are free to move, so the names are of the starting forms.", "total_charge": -1, "method": {"search": "A learned potential (OrbMol-v2), with a correction for the solvent that we fitted to DFT, searched at random for the complexes, intermediates and saddles, with protons passing directly or by way of the other molecules. It kept only paths on which the named etchant breaks the named bond, though a water may bind the centre too, and which leave the cluster's other bonds whole. So an attack by another of the molecules, on another bond or on a capping group may be faster. Most of that search ran on a quicker network that we taught to copy the potential, which then refined the lowest. All structures are closed shells, so no path by way of radicals, or of the solid's own electrons and holes, was searched.", "structures_and_vibrations": "B3LYP-D4 in PySCF, in a C-PCM continuum of water with SMD's radii (but at least 2 Å for metals), then converged the lowest candidates, followed each saddle downhill to both its ends by relaxations in short steps, and gave the vibrations, by differences of its forces. Its basis is def2-SVP on H to F, and def2-TZVP on heavier atoms without the main groups' f functions, with diffuse functions on N, chalcogens and halogens. Every structure, vibration and energy here is from DFT or beyond. ", "energies": "Final energies are single points by PySCF, in the def2-TZVPD basis with density fitting, in SMD's continuum of water at 25 °C, with SMD18's radii for Br and I and at least 2 Å for each metal. Elements past Kr have def2's scalar-relativistic core potentials, and there is no other relativity, no spin–orbit coupling and no counterpoise correction. The second continuum is C-PCM, with 1.2 times the van der Waals radii (1.32 Å for H, and at least 2.4 Å for metals) and no surface tensions. The values in a vacuum are on the same structures. There most ions with two or more negative charges don't bind their last electrons, which only the basis holds in. CCSD(T) is a composite estimate of its basis limit in a vacuum, with ωB97M-V's solvation energy added: Hartree–Fock in quadruple zeta, MP2's correlation extrapolated from triple and quadruple zeta (both by PySCF), and Psi4's DLPNO-CCSD(T) less its local MP2 in triple zeta, with its normal cut-offs, but for a tight one on pairs and looser ones on triples. The bases are jun-cc-pV(n+d)Z for H, B to F and Al to Cl, cc-pwCVnZ for the d block, and aug-cc-pwCVnZ less its highest diffuse shell for the heavier p block, with core potentials from Cu on. The d block's outer cores and the heavier p block's d shells are correlated, and other cores are frozen. On 14 small reactions of ours, the local approximation was 0.014 eV (0.6% of their mean size) from canonical CCSD(T) on average, and at most 0.04 eV (3%), and bound every complex a little too weakly.", "charges_and_bond_orders": "Charges, Wiberg's bond orders (both in intrinsic atomic orbitals) and frontier levels are ωB97M-V's in SMD. Atoms are numbered by their lines in that point's own structure, and angles are in degrees.", "free_energies": "A free energy adds to each method's energy the zero-point and thermal terms of a rigid rotor and harmonic oscillator, with Grimme's free-rotor entropy for soft modes, at 1 mol/L. Each state is the lowest arrangement that was found for it, with no symmetry number or entropy of conformers, so values are for one bond. Changes of conformer and of hydrogen bonds, the moves of protons away from an intermediate's centre or within the reactants' and products' complexes, and a metal's uptake of water are all taken to be fast.", "barriers_and_rates": "The barrier is the largest rise in free energy along the path, from the separate reactants, their complex, or any intermediate that is reached before that rise's top. B3LYP-D4, with estimated thermal terms, judges which minima off the path are so reached. But where such a minimum seemed deep enough to raise the barrier, and its way in lay within about 30 kJ/mol of that top, ωB97M-V at 25 °C settles it for all methods. Every method's barrier is along the path that is lowest by ωB97M-V, which needn't be its own lowest. Rates are Eyring's, with no tunnelling or recrossing. The continuum is that of pure water at 25 °C at every temperature, which is a rough stand-in for a hot or concentrated bath, and its own entropy is counted in the energy. Bringing molecules together costs a gas's entropy here, so a barrier from the separate reactants probably grows too fast with temperature, by roughly 15 kJ/mol in 100 K, and these rates give no reliable activation energy."}, "known_errors": "These calculations missed their check against measurements, in every method. On 31 measured rates of molecules in water, ωB97M-V's barriers are 13 kJ/mol (17%) off on average, which is over a hundredfold in rate. It orders 49 of 53 clearly different pairs of molecules' rates rightly, but its differences are about as far off as the measured ones are large. Against 19 etch rates of Si, Ge and their compounds, each taken as one site's barrier, it's 27 kJ/mol (30%) off, and orders only 16 of 21 clear pairs rightly, so it doesn't predict selectivities. Its 22 activation energies are 30 kJ/mol (51%) too low on average. No molecule tested an oxidation, fluoride's attack on Si, or any bond of Si or Ge but Si–O, and nothing tested HfO₂, ZrO₂, a low-k film or any III–V compound but AlN. For Si–Si and Si–H bonds, ωB97M-V's barriers are 4 kJ/mol (5%) off on average against five etch rates of silicon, in baths with no oxidant. The continuum alone hydrates a small ion too weakly, so with few waters the separate reactants lie too high, by tens of kJ/mol where there are none, and the levels above them are too low. The barrier can still be much higher, with so little water to carry a proton or hydrate the group that leaves. In our own tests, three new searches in place of the one, with an earlier and less thorough way of following them up, moved 102 barriers by 4 kJ/mol (6%) on average, 13 of them by over 10, and by at most 26. Converging and vibrating the structures again in a triple-zeta basis on every atom moved 21 smaller cases' barriers by 1.2 kJ/mol (1.4%) on average, and by at most 4. The forces leave out the grid's response. Adding it, on a finer grid, moved 34 structures' free energies by 0.3 kJ/mol on average (0.4% of a typical barrier), and by at most 3.", "separate_reactants": {"about": "The zero of every level is the cluster alone at 1 mol/L, and the etchant together with its waters at 1 mol/L, each in the continuum.", "cluster": {"centre": "Si2", "centre's_charge": 1.08, "centre's_neighbours": [{"atoms": "Si2–Si5", "group": "SiH₃, which leaves", "length_ang": 2.353, "bond_order": 0.93, "charge": 0.33}, {"atoms": "Si2–O1", "group": "OH", "length_ang": 1.664, "bond_order": 0.75, "charge": -0.91, "hydrogen_bonds_accepted": 0, "angle_from_the_leaving_atom": 111}, {"atoms": "Si2–O3", "group": "OH", "length_ang": 1.664, "bond_order": 0.75, "charge": -0.91, "hydrogen_bonds_accepted": 0, "angle_from_the_leaving_atom": 104}, {"atoms": "Si2–Si4", "group": "SiH₃", "length_ang": 2.353, "bond_order": 0.93, "charge": 0.33, "angle_from_the_leaving_atom": 115}], "highest_filled_eV": -9.265, "lowest_empty_eV": 0.773}, "etchant_with_its_waters": {"molecules": "HF₂⁻", "highest_filled_eV": -11.583}}, "mechanism": "associative: the centre takes a new group, and the bond breaks afterwards", "lowest_path_found": [{"point": "the reactants' complex", "molecules": "Si₃H₈O₂ + HF₂⁻", "free_energy_at_25_C_kJ_per_mol": {"ωB97M-V": -4.0, "PBE0-D3(BJ)": -4.9, "r²SCAN-D4": -12.2, "LC-ωPBE-D3(BJ)": 1.7, "CCSD(T)": -3.3, "ωB97M-V in C-PCM": -3.6}, "energy_without_thermal_terms_by_ωB97M-V_kJ_per_mol": -46.6, "centre": "Si2", "centre's_charge": 1.07, "centre's_neighbours": [{"atoms": "Si2–Si5", "group": "SiH₃, which leaves", "length_ang": 2.349, "bond_order": 0.95, "charge": 0.35}, {"atoms": "Si2–O1", "group": "OH", "length_ang": 1.66, "bond_order": 0.76, "charge": -0.93, "hydrogen_bonds_accepted": 0, "angle_from_the_leaving_atom": 107}, {"atoms": "Si2–O3", "group": "OH", "length_ang": 1.66, "bond_order": 0.76, "charge": -0.93, "hydrogen_bonds_accepted": 0, "angle_from_the_leaving_atom": 107}, {"atoms": "Si2–Si4", "group": "SiH₃", "length_ang": 2.361, "bond_order": 0.91, "charge": 0.29, "angle_from_the_leaving_atom": 113}]}, {"point": "saddle 1", "what": "Between the two ends of its descents, Si2–F6 forms.", "unstable_mode_per_cm": "63i", "that_mode_mostly_changes": ["Si2–F6"], "free_energy_at_25_C_kJ_per_mol": {"ωB97M-V": 24.7, "PBE0-D3(BJ)": 33.3, "r²SCAN-D4": 23.8, "LC-ωPBE-D3(BJ)": 38.3, "CCSD(T)": 28.0, "ωB97M-V in C-PCM": 26.9}, "energy_without_thermal_terms_by_ωB97M-V_kJ_per_mol": -20.2, "centre": "Si2", "centre's_charge": 1.18, "centre's_neighbours": [{"atoms": "Si2–Si5", "group": "SiH₃, which leaves", "length_ang": 2.356, "bond_order": 0.89, "charge": 0.29}, {"atoms": "Si2–O1", "group": "OH", "length_ang": 1.686, "bond_order": 0.71, "charge": -0.91, "hydrogen_bonds_accepted": 0, "angle_from_the_leaving_atom": 117}, {"atoms": "Si2–O3", "group": "OH", "length_ang": 1.681, "bond_order": 0.72, "charge": -0.91, "hydrogen_bonds_accepted": 0, "angle_from_the_leaving_atom": 119}, {"atoms": "Si2–Si4", "group": "SiH₃", "length_ang": 2.41, "bond_order": 0.84, "charge": 0.2, "angle_from_the_leaving_atom": 100}, {"atoms": "Si2–F6", "group": "F", "length_ang": 2.016, "bond_order": 0.25, "charge": -0.62, "hydrogen_bonds_accepted": 1, "angle_from_the_leaving_atom": 80}], "other_imaginary_modes_counted_as_real_per_cm": ["12i"]}, {"point": "intermediate 1", "what": "an adduct", "molecules": "Si₃H₈O₂F⁻ + HF", "free_energy_at_25_C_kJ_per_mol": {"ωB97M-V": 11.1, "PBE0-D3(BJ)": 19.5, "r²SCAN-D4": 10.6, "LC-ωPBE-D3(BJ)": 21.7, "CCSD(T)": 15.0, "ωB97M-V in C-PCM": 11.7}, "energy_without_thermal_terms_by_ωB97M-V_kJ_per_mol": -36.6, "centre": "Si2", "centre's_charge": 1.16, "centre's_neighbours": [{"atoms": "Si2–Si5", "group": "SiH₃, which leaves", "length_ang": 2.359, "bond_order": 0.9, "charge": 0.29}, {"atoms": "Si2–O1", "group": "OH", "length_ang": 1.696, "bond_order": 0.69, "charge": -0.92, "hydrogen_bonds_accepted": 0, "angle_from_the_leaving_atom": 120}, {"atoms": "Si2–O3", "group": "OH", "length_ang": 1.83, "bond_order": 0.49, "charge": -0.85, "hydrogen_bonds_accepted": 1, "angle_from_the_leaving_atom": 92}, {"atoms": "Si2–Si4", "group": "SiH₃", "length_ang": 2.359, "bond_order": 0.9, "charge": 0.29, "angle_from_the_leaving_atom": 121}, {"atoms": "Si2–F6", "group": "F", "length_ang": 1.798, "bond_order": 0.41, "charge": -0.68, "hydrogen_bonds_accepted": 0, "angle_from_the_leaving_atom": 86}]}, {"point": "saddle 2", "what": "Between the two ends of its descents, Si2–Si5 breaks, H9 moves from O3 to Si5 and H16 moves from F7 to O3.", "unstable_mode_per_cm": "54i", "that_mode_mostly_changes": ["Si5–H9", "Si2–Si5"], "free_energy_at_25_C_kJ_per_mol": {"ωB97M-V": 29.3, "PBE0-D3(BJ)": 39.3, "r²SCAN-D4": 32.8, "LC-ωPBE-D3(BJ)": 56.5, "CCSD(T)": 31.4, "ωB97M-V in C-PCM": 26.4}, "energy_without_thermal_terms_by_ωB97M-V_kJ_per_mol": -9.2, "centre": "Si2", "centre's_charge": 1.56, "centre's_neighbours": [{"atoms": "Si2–Si5", "group": "SiH₃, which leaves", "length_ang": 3.422, "bond_order": 0.12, "charge": -0.29}, {"atoms": "Si2–O1", "group": "OH", "length_ang": 1.643, "bond_order": 0.75, "charge": -0.91, "hydrogen_bonds_accepted": 0, "angle_from_the_leaving_atom": 81}, {"atoms": "Si2–O3", "group": "OH", "length_ang": 1.664, "bond_order": 0.68, "charge": -0.86, "hydrogen_bonds_accepted": 1, "angle_from_the_leaving_atom": 73}, {"atoms": "Si2–Si4", "group": "SiH₃", "length_ang": 2.331, "bond_order": 0.92, "charge": 0.31, "angle_from_the_leaving_atom": 76}, {"atoms": "Si2–F6", "group": "F", "length_ang": 1.627, "bond_order": 0.6, "charge": -0.59, "hydrogen_bonds_accepted": 0, "angle_from_the_leaving_atom": 173}], "other_changing_bonds": [{"atoms": "O3–H16", "length_ang": 1.514, "bond_order": 0.18}, {"atoms": "Si5–H9", "length_ang": 2.511, "bond_order": 0.09}, {"atoms": "F7–H16", "length_ang": 0.978, "bond_order": 0.61}], "other_imaginary_modes_counted_as_real_per_cm": ["9i"]}, {"point": "the products' complex", "molecules": "Si₂H₅O₂F₂⁻ + SiH₄", "free_energy_at_25_C_kJ_per_mol": {"ωB97M-V": -140.3, "PBE0-D3(BJ)": -105.4, "r²SCAN-D4": -129.7, "LC-ωPBE-D3(BJ)": -114.5, "CCSD(T)": -135.5, "ωB97M-V in C-PCM": -135.8}, "energy_without_thermal_terms_by_ωB97M-V_kJ_per_mol": -187.2, "centre": "Si2", "centre's_charge": 1.62, "centre's_neighbours": [{"atoms": "Si2–Si5", "group": "SiH₄, which leaves", "length_ang": 4.246, "bond_order": 0, "charge": 0.57}, {"atoms": "Si2–O1", "group": "OH", "length_ang": 1.684, "bond_order": 0.69, "charge": -0.92, "hydrogen_bonds_accepted": 0}, {"atoms": "Si2–O3", "group": "OH", "length_ang": 1.686, "bond_order": 0.7, "charge": -0.93, "hydrogen_bonds_accepted": 0}, {"atoms": "Si2–Si4", "group": "SiH₃", "length_ang": 2.354, "bond_order": 0.86, "charge": 0.23}, {"atoms": "Si2–F6", "group": "F", "length_ang": 1.777, "bond_order": 0.43, "charge": -0.68, "hydrogen_bonds_accepted": 0}, {"atoms": "Si2–F7", "group": "F", "length_ang": 1.72, "bond_order": 0.47, "charge": -0.67, "hydrogen_bonds_accepted": 0}]}], "barrier": {"at_25_C_kJ_per_mol": {"ωB97M-V": 33.4, "PBE0-D3(BJ)": 44.1, "r²SCAN-D4": 45.0, "LC-ωPBE-D3(BJ)": 56.5, "CCSD(T)": 34.7, "ωB97M-V in C-PCM": 30.5}, "range_over_the_methods_kJ_per_mol": 26.0, "that_range_as_percent_of_ωB97M-V's_barrier": 78, "by_ωB97M-V_it_runs": "from the reactants' complex to saddle 2", "its_parts_by_ωB97M-V_kJ_per_mol": {"energy_in_a_vacuum": 9.9, "the_continuum": 27.5, "zero_point_energy": -1.7, "thermal_enthalpy": 0.4, "minus_T_times_entropy": -2.7}, "the_same_rise_by_the_structures'_B3LYP-D4_kJ_per_mol": 60.0}, "rates": [{"celsius": 25, "barrier_by_ωB97M-V_kJ_per_mol": 33.4, "log10_of_the_rate_per_second_with_1_mol_per_L_of_etchant": {"ωB97M-V": 6.9, "PBE0-D3(BJ)": 5.1, "r²SCAN-D4": 4.9, "LC-ωPBE-D3(BJ)": 2.9, "CCSD(T)": 6.7, "ωB97M-V in C-PCM": 7.4}, "log10_of_the_dilute_rate_constant_from_the_separate_reactants_by_ωB97M-V_L_per_mol_s": 7.7}, {"celsius": 80, "barrier_by_ωB97M-V_kJ_per_mol": 35.7, "log10_of_the_rate_per_second_with_1_mol_per_L_of_etchant": {"ωB97M-V": 7.6, "PBE0-D3(BJ)": 6.1, "r²SCAN-D4": 6.3, "LC-ωPBE-D3(BJ)": 3.6, "CCSD(T)": 7.3, "ωB97M-V in C-PCM": 7.9}}], "net_reaction": {"about": "That bond's reaction with the neutral reagent, between separate molecules in the continuum with no explicit water, each at 1 mol/L but for water, which is pure. Against eight measured equilibria, ωB97M-V's net reactions are 28 kJ/mol (109%) too favourable for the four in which HF replaces a borate's OH, and 6 (47%) off on average for the rest. Against the NBS tables (Wagman et al., J. Phys. Chem. Ref. Data 11, Suppl. 2, 1982), ωB97M-V in SMD hydrates a lone HF 14 kJ/mol (43%) too weakly, and a water 4 kJ/mol (16%) too strongly, which by itself makes the side with HF too high.", "smiles": "F + O[Si](O)([SiH3])[SiH3] >> O[Si](O)(F)[SiH3] + [SiH4]", "free_energy_at_25_C_kJ_per_mol": {"ωB97M-V": -163.4, "PBE0-D3(BJ)": -140.1, "r²SCAN-D4": -158.7, "LC-ωPBE-D3(BJ)": -147.7, "CCSD(T)": -158.3, "ωB97M-V in C-PCM": -165.0}, "energy_without_thermal_terms_by_ωB97M-V_kJ_per_mol": -156.4}, "other_saddles_or_held_points": {"about": "These are the structures' own B3LYP-D4 energies, with no thermal terms, above the reactants' complex. None is on the paths above.", "list": [{"between": ["the products' complex", "an intermediate with the bond broken and a new group on the centre"], "is_a_saddle": true, "energy_kJ_per_mol": 53.2, "changing_bonds_ang": ["Si–H 1.84", "F–H 1.16"]}, {"between": ["intermediate 1", "an intermediate with the bond broken and a new group on the centre"], "is_a_saddle": false, "energy_kJ_per_mol": 76.9, "changing_bonds_ang": ["Si–Si 3.82"]}]}, "starts_in_the_search": 10593, "series": ["Si–SiH₃, with OH or SiH₃ on the centre, in which what changes is the number of SiH₃ groups on the centre", "Si(SiH₃)–SiH₃, with H or OH on the centre, in which what changes is the number of OH groups on the centre", "Si(SiH₃)–SiH₃, with OH or F on the centre, in which what changes is the number of F groups on the centre", "M(OH)₂ with two M′H₃ groups, one of which leaves, in which what changes is the elements M and M′", "Si(SiH₃)(OH)₂–SiH₃ with each etchant"], "structures_ang": {"the separate cluster": ["O -1.272 -1.494 0.429", "Si -0.250 -0.180 0.429", "O -0.117 0.490 1.946", "Si -1.259 1.321 -1.077", "Si 1.951 -0.820 -0.104", "H -1.014 -2.288 0.924", "H -0.899 0.903 2.347", "H -2.605 1.724 -0.587", "H -0.422 2.542 -1.217", "H -1.409 0.693 -2.417", "H 2.867 0.349 -0.034", "H 1.998 -1.378 -1.482", "H 2.433 -1.861 0.844"], "the reactants' complex": ["O -0.258 0.816 -1.478", "Si -0.141 0.430 0.133", "O -1.543 -0.264 0.688", "Si 1.644 -1.083 0.441", "Si 0.138 2.447 1.303", "F -1.984 -2.341 -0.908", "F -0.915 -1.442 -2.716", "H -0.444 0.046 -2.073", "H -1.804 -1.094 0.214", "H 2.934 -0.481 0.004", "H 1.780 -1.459 1.875", "H 1.431 -2.332 -0.343", "H 0.233 2.185 2.764", "H 1.391 3.123 0.869", "H -1.004 3.370 1.061", "H -1.458 -1.921 -1.835"], "saddle 1": ["O -0.901 -0.073 1.579", "Si -0.388 0.245 0.005", "O -1.451 1.019 -1.042", "Si 0.923 2.234 0.368", "Si 1.277 -1.172 -0.875", "F -1.497 -1.385 -0.418", "F -2.171 -3.109 1.073", "H -0.649 0.592 2.235", "H -2.097 0.415 -1.443", "H 1.575 2.684 -0.903", "H 0.189 3.434 0.885", "H 2.052 2.021 1.329", "H 1.000 -1.528 -2.296", "H 2.635 -0.552 -0.852", "H 1.381 -2.450 -0.112", "H -1.879 -2.374 0.467"], "intermediate 1": ["O -0.477 1.860 -0.779", "Si 0.200 0.404 -0.230", "O -1.229 0.151 0.885", "Si 1.768 0.492 1.531", "Si -0.239 -1.616 -1.367", "F 1.577 0.607 -1.368", "F -3.435 -0.174 -0.013", "H 0.077 2.291 -1.446", "H -1.310 0.814 1.589", "H 2.761 1.590 1.345", "H 1.171 0.676 2.888", "H 2.556 -0.775 1.591", "H -0.528 -1.356 -2.809", "H -1.370 -2.438 -0.846", "H 0.966 -2.496 -1.341", "H -2.488 -0.031 0.371"], "saddle 2": ["O 1.930 0.020 0.916", "Si 1.116 0.105 -0.509", "O 0.391 -1.323 -0.961", "Si -0.196 2.012 -0.788", "Si -1.529 -0.391 1.604", "F 2.350 0.149 -1.569", "F 1.079 -3.203 -2.445", "H 1.390 0.005 1.723", "H -0.421 -1.427 -0.397", "H -1.426 1.674 -1.545", "H -0.554 2.574 0.537", "H 0.553 3.056 -1.546", "H -2.191 -1.536 2.362", "H -2.651 0.628 1.731", "H -0.655 0.121 2.749", "H 0.814 -2.464 -1.862"], "the products' complex": ["O 1.065 -0.199 1.401", "Si -0.383 -1.002 1.093", "O -1.004 -1.998 2.304", "Si -1.583 -0.700 -0.908", "Si 1.819 1.709 -1.321", "F -1.301 0.373 1.744", "F 0.501 -2.338 0.466", "H 0.929 0.679 1.783", "H -1.608 -1.528 2.895", "H -3.006 -1.120 -0.722", "H -1.078 -1.470 -2.082", "H -1.639 0.729 -1.333", "H 1.338 0.399 -1.818", "H 2.096 2.593 -2.483", "H 0.785 2.344 -0.471", "H 3.070 1.528 -0.547"]}, "run_times": ["search by a learned potential (OrbMol-v2) plus a model of solvation, 2 runs (13 to 16 atoms): 25 to 948 s each on 16 vCPUs (AMD EPYC).", "convergence of saddles, with the descents to their ends, by B3LYP-D4 in C-PCM water, in PySCF, 4 runs (16 atoms): 257 to 1,430 s each on 4 vCPUs (AMD EPYC, Intel Xeon).", "relaxation of the lowest candidates by B3LYP-D4 in C-PCM water, in PySCF, 9 runs (2 to 16 atoms): 12 to 254 s each on 4 vCPUs (AMD EPYC, Intel Xeon).", "vibrations by B3LYP-D4 in C-PCM water, in PySCF, 5 runs (16 atoms): 159 to 222 s each on 16 vCPUs (AMD EPYC, Intel Xeon).", "def2-TZVPD single points in PySCF, in four functionals in SMD water, and in ωB97M-V also in C-PCM and a vacuum, 11 runs (2 to 16 atoms): 11 to 287 s each on 4 vCPUs (AMD EPYC, Intel Xeon).", "vibrations by B3LYP-D4 in C-PCM water, in PySCF, 5 runs (2 to 13 atoms): 6 to 368 s each on 4 vCPUs (AMD EPYC).", "search by a learned potential (OrbMol-v2) plus a model of solvation, 4 runs (2 to 10 atoms): 11 to 263 s each on 4 vCPUs (AMD EPYC)."]}